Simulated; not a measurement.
{"material": "amorphous SiO₂/largely crystalline HfO₂ with an oxide layer of 50% B and 50% Mo", "family": "dipole layers between amorphous silica and largely crystalline hafnia", "design": {"dopant": "Mo", "codopant": "B", "share": 50}, "added_cations_1e14_per_cm2": {"B": 3.63, "Mo": 3.63}, "method": "Learned potentials made this structure. NEP89 quenched the two films, and PET-MAD relaxed them, and then, with every mass set to 25 u, melted the middle of the stack at 5000 K, held it at 3200 K for 4.5 ps, cooled it to 1400 K in 9 ps and then to 100 K, and relaxed it. r²SCAN at 500 eV (PAW, Γ point, dipole correction) then relaxed it for up to 12 steps, towards 0.12 eV/Å. Atoms tagged 0 stayed where the potentials put them, and those tagged 2 moved as one body. The undoped stacks' and crystalline oxides' values were calculated beforehand in the DFT code, with the same PAW files. A threshold shift is the vacuum step of a blank, which is the same stack with a layer of HfO₂, less this stack's.", "check_against_measurements": "This method missed its check: for six elements, differences between mean shifts were 0.32 V off, where 0.25 was allowed and predicting no change gives 0.44. That supports a large change's direction, and not its size. The other quantities are unchecked. No measured shift was compared for B. No measured shift was compared for Mo.", "limits": "There is no silicon channel, gate metal or fixed charge, and the layer was put at the interface by hand. The potentials have no explicit long-range electrostatics. PET-MAD's energies favour large dipoles more than r²SCAN's do, so it probably exaggerates differences between layers. The slab's free faces can set its gap. The melt's height is fixed by an assumed volume for each oxide, which the added thickness mostly repeats.", "note": "This is one small glass. Its step scatters from glass to glass by 0.6 to 1.2 V, depending on the layer, so only the mean of many is a prediction. A state's shares are as the DFT code divides it among the atoms, and another division would give other shares.", "zero_of_the_shifts": "The blank only adds HfO₂ to HfO₂, which should shift nothing, yet its vacuum step lies 0.26 ± 0.05 V from that of the stack with no layer, for an unknown cause. So the zero of these shifts is unsure by about that much, and those from the blank were mostly more negative than the measured ones. This layer's mean shift is negative from the blank and positive from the stack with no layer, so the calculation doesn't show which way it moves a threshold.", "threshold_shift_of_all_cells_V": {"mean": -0.224, "standard_error": 0.072, "cells": 122, "mean_from_the_stack_with_no_layer": 0.048}, "r2SCAN": {"vacuum_step_hafnia_less_silica_eV": -2.421, "slab_gap_eV": 2.566, "highest_filled_state_shares": {"O": 0.97, "Si": 0.0, "Hf": 0.0, "Mo": 0.03, "B": 0.0}, "lowest_empty_state_shares": {"O": 0.4, "Si": 0.0, "Hf": 0.02, "Mo": 0.56, "B": 0.02}, "threshold_shift_V": 0.422, "largest_force_left_eV_per_angstrom": 0.098, "dopants": {"B": {"effective_coordination_number": 2.93, "oxygen_bond_angstrom": 1.365, "share_of_its_oxygens_on_Si": 0.17, "share_of_its_oxygens_on_Hf": 0.42}, "Mo": {"effective_coordination_number": 3.71, "oxygen_bond_angstrom": 1.764, "share_of_its_oxygens_on_Si": 0.0, "share_of_its_oxygens_on_Hf": 0.35}}, "Si_O_Si_bridges": 47, "oxygens_on_one_Si": 2, "O_O_bonds": 0}, "HSE06_on_that_structure": {"vacuum_step_hafnia_less_silica_eV": -2.528, "slab_gap_eV": 3.635}, "structure_from_the_learned_potentials": {"cell_angstrom": [10.5, 10.5, 30.0], "elements": "O O O O Si O O Si O O O Si O O Si O O Si O O O O O O O O O O Si O Si O Si O O Si O Si O O O O Si O Si O O Si O O Si Si Si O O Si O O O O O Si Si O Si Si O Si Si Si O O O O O O O O O O O Hf Hf O Hf Hf O O O O O O O O O O O O O Hf O Hf O Hf O O O Hf O O O O Hf O O O O O Hf O Hf O Hf Hf Hf Hf Hf Hf Hf Hf O O O Hf Hf O O Hf O O O Hf O Hf O Mo O O O Mo O O O B O O Mo O O O Mo O B O B O O B O O", "tags": "10111101010011110011001101001001100010001001010101010111000000010100100111211111222121211122212122222212121112221111221211211111212212222222111211111111111111111111111111", "positions_angstrom": [[1.12, 1.927, 10.037], [8.316, 8.392, 5.588], [2.839, 0.222, 17.176], [1.272, 0.334, 12.142], [1.209, 1.89, 11.665], [8.731, 4.725, 12.378], [6.318, 6.711, 5.409], [4.126, 2.458, 11.891], [1.421, 1.264, 5.663], [6.7, 0.491, 10.374], [6.534, 1.057, 6.088], [5.37, 5.598, 6.101], [4.741, 9.283, 10.441], [4.41, 5.036, 9.617], [8.894, 8.715, 11.521], [10.427, 2.645, 12.259], [9.181, 1.003, 5.729], [1.27, 0.757, 8.96], [8.6, 10.189, 12.108], [7.894, 2.264, 11.86], [0.269, 9.429, 5.864], [5.67, 9.144, 5.896], [8.222, 7.436, 12.275], [3.309, 7.418, 9.3], [2.613, 5.385, 7.704], [6.679, 5.587, 11.043], [7.86, 4.992, 8.265], [8.038, 2.604, 7.446], [5.092, 5.318, 11.059], [3.978, 0.631, 5.864], [2.709, 4.539, 6.32], [9.124, 6.163, 10.215], [3.795, 8.0, 10.754], [3.137, 3.019, 6.617], [5.168, 0.045, 8.161], [8.206, 8.943, 8.488], [1.298, 9.84, 9.728], [0.126, 0.5, 6.247], [1.202, 4.577, 5.728], [2.591, 0.856, 8.033], [2.544, 2.682, 12.061], [9.595, 8.329, 7.909], [6.825, 8.054, 6.17], [4.458, 6.746, 11.551], [2.78, 1.459, 6.532], [4.372, 1.452, 10.586], [8.992, 4.563, 5.926], [8.16, 5.994, 11.533], [10.44, 6.802, 5.935], [4.833, 3.919, 11.838], [10.389, 5.257, 6.408], [1.278, 9.44, 11.305], [3.793, 6.082, 8.545], [10.486, 8.532, 11.583], [9.325, 3.621, 10.05], [7.401, 0.731, 11.819], [3.939, 5.173, 5.432], [8.042, 10.459, 7.923], [7.034, 8.044, 7.799], [0.086, 0.824, 7.859], [4.993, 6.322, 7.501], [9.786, 8.22, 6.294], [7.77, 4.099, 6.916], [8.222, 8.782, 10.056], [9.235, 4.966, 9.135], [5.194, 0.214, 9.822], [6.305, 4.276, 6.257], [5.329, 0.082, 6.538], [9.104, 3.32, 11.642], [7.97, 1.132, 6.811], [10.423, 5.112, 8.043], [2.563, 8.539, 11.637], [5.496, 3.512, 16.213], [7.151, 3.48, 20.803], [5.748, 7.041, 24.537], [9.884, 6.864, 20.784], [1.871, 6.95, 15.098], [9.515, 1.852, 19.105], [4.691, 0.022, 20.953], [6.134, 8.997, 16.357], [8.511, 1.79, 22.774], [1.791, 8.787, 24.163], [4.377, 0.038, 23.064], [3.346, 3.379, 17.176], [9.625, 3.54, 23.064], [6.063, 5.35, 20.48], [5.789, 5.285, 22.581], [8.1, 2.728, 16.013], [9.927, 8.743, 19.084], [1.915, 3.48, 20.707], [8.19, 7.036, 24.589], [2.938, 0.038, 24.587], [3.262, 5.288, 22.775], [10.088, 4.969, 18.765], [0.498, 7.04, 24.535], [1.941, 7.016, 20.796], [5.748, 3.537, 24.538], [0.54, 8.786, 22.578], [2.939, 3.537, 24.591], [1.79, 5.287, 24.163], [8.19, 0.037, 24.587], [7.043, 8.787, 24.164], [7.188, 7.208, 20.541], [1.791, 1.786, 24.163], [9.556, 6.644, 17.251], [0.539, 5.288, 22.577], [7.179, 0.13, 20.196], [0.877, 8.766, 20.47], [7.53, 5.31, 18.998], [3.262, 1.789, 22.774], [8.513, 8.787, 22.774], [8.51, 5.289, 22.773], [3.439, 6.983, 19.195], [3.605, 4.605, 15.187], [4.799, 8.836, 18.978], [1.127, 4.818, 13.697], [8.189, 3.539, 24.591], [5.789, 1.78, 22.581], [0.868, 5.286, 20.487], [0.538, 1.779, 22.579], [0.63, 1.837, 20.469], [1.243, 2.05, 15.56], [7.041, 1.786, 24.165], [6.077, 8.868, 20.489], [3.454, 10.344, 19.143], [8.703, 7.02, 19.069], [8.512, 3.592, 19.372], [3.35, 3.627, 19.187], [4.376, 3.539, 23.067], [5.862, 1.828, 20.434], [2.939, 7.037, 24.588], [5.79, 8.786, 22.581], [4.917, 7.182, 14.444], [9.627, 0.039, 23.062], [7.042, 5.288, 24.165], [3.262, 8.788, 22.774], [0.498, 3.54, 24.533], [4.377, 7.04, 23.064], [5.749, 0.039, 24.536], [0.498, 0.038, 24.535], [3.888, 7.03, 17.163], [8.864, 10.438, 18.972], [2.203, 5.357, 18.939], [9.627, 7.038, 23.062], [1.565, 2.231, 18.591], [1.792, 5.277, 15.167], [9.871, 3.608, 20.939], [9.907, 0.046, 20.884], [5.844, 1.126, 15.247], [6.655, 2.144, 16.599], [2.245, 8.663, 18.958], [1.906, 0.173, 20.435], [6.425, 0.434, 13.073], [5.601, 1.14, 13.875], [6.873, 2.477, 18.471], [4.578, 1.847, 13.346], [5.33, 7.282, 16.079], [4.714, 5.218, 19.043], [7.511, 8.701, 18.35], [7.408, 0.266, 17.324], [1.354, 1.232, 17.037], [6.526, 6.123, 16.43], [6.974, 9.451, 17.286], [10.407, 0.251, 17.328], [10.256, 5.528, 17.433], [0.552, 4.864, 16.554], [4.679, 7.049, 20.903], [4.112, 3.833, 16.188], [4.644, 3.52, 20.92], [4.356, 1.718, 19.073]]}, "structure_after_r2SCAN": {"cell_angstrom": [10.5, 10.5, 30.0], "elements": "O O O O Si O O Si O O O Si O O Si O O Si O O O O O O O O O O Si O Si O Si O O Si O Si O O O O Si O Si O O Si O O Si Si Si O O Si O O O O O Si Si O Si Si O Si Si Si O O O O O O O O O O O Hf Hf O Hf Hf O O O O O O O O O O O O O Hf O Hf O Hf O O O Hf O O O O Hf O O O O O Hf O Hf O Hf Hf Hf Hf Hf Hf Hf Hf O O O Hf Hf O O Hf O O O Hf O Hf O Mo O O O Mo O O O B O O Mo O O O Mo O B O B O O B O O", "tags": "10111101010011110011001101001001100010001001010101010111000000010100100111211111222121211122212122222212121112221111221211211111212212222222111211111111111111111111111111", "positions_angstrom": [[1.049, 1.936, 10.01], [8.316, 8.392, 5.588], [2.695, 1.126, 16.848], [1.358, 0.406, 12.136], [1.194, 1.948, 11.625], [8.718, 4.741, 12.378], [6.318, 6.711, 5.409], [4.052, 2.528, 11.755], [1.421, 1.264, 5.663], [6.636, 0.508, 10.421], [6.534, 1.057, 6.088], [5.37, 5.598, 6.101], [4.683, 9.321, 10.449], [4.418, 5.039, 9.612], [8.869, 8.755, 11.543], [10.41, 2.657, 12.272], [9.181, 1.003, 5.729], [1.27, 0.757, 8.96], [8.496, 10.191, 12.168], [7.885, 2.291, 11.836], [0.269, 9.429, 5.864], [5.67, 9.144, 5.896], [8.234, 7.447, 12.277], [3.313, 7.417, 9.306], [2.613, 5.385, 7.704], [6.692, 5.624, 11.026], [7.86, 4.992, 8.265], [8.038, 2.604, 7.446], [5.11, 5.344, 11.039], [3.978, 0.631, 5.864], [2.709, 4.539, 6.32], [9.138, 6.173, 10.21], [3.777, 8.011, 10.76], [3.137, 3.019, 6.617], [5.168, 0.045, 8.161], [8.206, 8.943, 8.488], [1.314, 9.856, 9.75], [0.126, 0.5, 6.247], [1.202, 4.577, 5.728], [2.591, 0.856, 8.033], [2.489, 2.852, 11.9], [9.595, 8.329, 7.909], [6.825, 8.054, 6.17], [4.464, 6.759, 11.548], [2.78, 1.459, 6.532], [4.305, 1.506, 10.477], [8.992, 4.563, 5.926], [8.174, 6.015, 11.522], [10.44, 6.802, 5.935], [4.867, 3.932, 11.809], [10.389, 5.257, 6.408], [1.293, 9.485, 11.332], [3.793, 6.082, 8.545], [10.463, 8.644, 11.643], [9.324, 3.63, 10.054], [7.352, 0.776, 11.848], [3.939, 5.173, 5.432], [8.042, 10.459, 7.923], [7.034, 8.044, 7.799], [0.086, 0.824, 7.859], [4.993, 6.322, 7.501], [9.786, 8.22, 6.294], [7.77, 4.099, 6.916], [8.232, 8.813, 10.064], [9.235, 4.966, 9.135], [5.154, 0.234, 9.806], [6.305, 4.276, 6.257], [5.329, 0.082, 6.538], [9.094, 3.34, 11.64], [7.97, 1.132, 6.811], [10.423, 5.112, 8.043], [2.533, 8.517, 11.646], [5.362, 4.354, 15.907], [6.986, 4.412, 20.477], [5.585, 7.972, 24.204], [9.705, 7.776, 20.449], [1.653, 7.708, 14.518], [9.346, 2.774, 18.798], [4.519, 0.95, 20.618], [5.908, 9.931, 16.084], [8.348, 2.72, 22.441], [1.628, 9.717, 23.83], [4.214, 0.968, 22.73], [3.193, 4.382, 16.833], [9.461, 4.47, 22.73], [5.898, 6.28, 20.141], [5.626, 6.215, 22.248], [8.01, 3.625, 15.745], [9.758, 9.664, 18.756], [1.749, 4.4, 20.366], [8.027, 7.966, 24.256], [2.775, 0.968, 24.254], [3.098, 6.218, 22.442], [9.939, 5.854, 18.419], [0.334, 7.97, 24.202], [1.759, 7.948, 20.461], [5.585, 4.468, 24.205], [0.377, 9.716, 22.245], [2.775, 4.468, 24.258], [1.627, 6.218, 23.83], [8.026, 0.967, 24.254], [6.88, 9.717, 23.831], [7.021, 8.129, 20.214], [1.628, 2.716, 23.83], [9.39, 7.533, 16.918], [0.376, 6.218, 22.244], [7.007, 1.048, 19.874], [0.708, 9.704, 20.141], [7.365, 6.237, 18.663], [3.098, 2.719, 22.441], [8.35, 9.717, 22.441], [8.347, 6.219, 22.44], [3.252, 7.914, 18.857], [3.544, 5.506, 14.808], [4.628, 9.762, 18.646], [1.022, 5.388, 13.399], [8.026, 4.469, 24.257], [5.626, 2.71, 22.248], [0.69, 6.207, 20.152], [0.375, 2.709, 22.246], [0.472, 2.772, 20.134], [1.136, 2.927, 15.211], [6.878, 2.716, 23.832], [5.905, 9.786, 20.157], [3.286, 11.273, 18.817], [8.534, 7.949, 18.728], [8.347, 4.515, 19.042], [3.187, 4.562, 18.839], [4.212, 4.469, 22.734], [5.7, 2.754, 20.101], [2.775, 7.967, 24.255], [5.626, 9.716, 22.247], [4.583, 8.31, 14.083], [9.464, 0.969, 22.729], [6.878, 6.218, 23.832], [3.098, 9.718, 22.44], [0.335, 4.47, 24.2], [4.213, 7.97, 22.731], [5.585, 0.969, 24.203], [0.334, 0.968, 24.202], [3.598, 7.972, 16.814], [8.711, 11.366, 18.648], [2.032, 6.284, 18.624], [9.464, 7.968, 22.728], [1.397, 3.152, 18.234], [1.677, 6.056, 14.79], [9.7, 4.541, 20.611], [9.742, 0.967, 20.557], [5.826, 1.912, 15.041], [6.558, 3.024, 16.304], [2.072, 9.608, 18.645], [1.737, 1.115, 20.111], [6.4, 0.628, 13.146], [5.531, 1.442, 13.77], [6.718, 3.376, 18.175], [4.388, 1.844, 13.196], [5.029, 8.268, 15.71], [4.55, 6.161, 18.705], [7.333, 9.599, 18.03], [7.256, 1.168, 17.043], [1.209, 2.128, 16.697], [6.193, 7.055, 15.944], [6.788, 10.361, 16.985], [10.25, 1.177, 17.023], [10.12, 6.43, 17.09], [0.449, 5.789, 16.23], [4.509, 7.986, 20.572], [4.009, 4.754, 15.842], [4.478, 4.454, 20.575], [4.194, 2.65, 18.734]]}, "run_times": ["melt and quench of 2 cells with the learned potential PET-MAD, 64 runs (170 atoms): 2,168 to 5,358 s each on 4 vCPUs (AMD EPYC, Intel Xeon).", "r²SCAN relaxation, 128 runs (170 atoms): 112 to 1,341 s each on 16 vCPUs (AMD EPYC, Intel Xeon).", "HSE06 single point, 4 runs (170 atoms): 652 to 922 s each on 16 vCPUs (AMD EPYC, Intel Xeon)."]}